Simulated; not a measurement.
{"formula": "C6H4BrNO2Pb", "space_group": "C2/c", "property": "band gap", "method": {"name": "HSE06, without phonons or spin–orbit coupling, but for the values that name the coupling", "program": "dft", "known_error": "In our tests on 150 semiconductors to which it gave 1 to 4 eV, HSE06 missed the measured gap by 0.3 eV on average, and was up to about 1 eV too narrow in ionic ones."}, "notes": ["The change that spin–orbit coupling makes to the gap is from HSE06 made self-consistent with it.", "In our tests on five halides of Tl or Pb, HSE06's gap with the coupling was 0.4 to 1.0 eV narrower than the measured one.", "Coordinates of k are in the reciprocal axes of the conventional cell."], "values": {"band_gap_eV": 3.74, "gap_type": "indirect", "valence_top_at": "zone-boundary point k = (0.5, 0.5, 0)", "conduction_bottom_at": "Γ", "least_direct_gap_eV": 3.78, "least_direct_gap_at": "Γ", "band_gap_with_spin_orbit_eV": 3.67, "least_direct_gap_with_spin_orbit_eV": 3.71}, "structure": {"cell": {"a": 11.644, "b": 17.179, "c": 7.674, "beta": 92.7}, "sites": [["N", "8f", 0.1941, 0.159, 0.2968], ["H", "8f", 0.0195, 0.1887, 0.9316], ["H", "8f", 0.0927, 0.0839, 0.4347], ["H", "8f", 0.1839, 0.354, 0.2967], ["H", "8f", 0.2158, 0.2568, 0.8327], ["Pb", "8f", 0.1813, 0.4473, 0.816], ["C", "8f", 0.0118, 0.3466, 0.5261], ["C", "8f", 0.0478, 0.2034, 0.4815], ["C", "8f", 0.0743, 0.2804, 0.4449], ["C", "8f", 0.11, 0.1445, 0.4064], ["C", "8f", 0.1603, 0.2952, 0.3303], ["C", "8f", 0.2171, 0.2334, 0.2576], ["O", "8f", 0.0594, 0.4126, 0.534], ["O", "8f", 0.0861, 0.3318, 0.9183], ["Br", "8f", 0.1602, 0.0614, 0.8815]], "relaxed_in": "r²SCAN+rVV10", "starting_structure": "a measured one from the Crystallography Open Database"}, "ground_state": {"method": "r²SCAN+rVV10", "program": "dft", "energy_above_hull_meV_per_atom": 196, "band_gap_eV": 2.93, "band_gap_with_spin_orbit_eV": 2.88, "magnetic_order": "none"}, "run_times": {"this_property": ["HSE06 single point with band energies (60 atoms, 12 k-points, bands at 4 k-points): 42 s on 32 vCPUs (AMD EPYC).", "HSE06 single point with band energies (60 atoms, 6 k-points, bands at 1 k-point): 30 s on 16 vCPUs (AMD EPYC).", "HSE06+SOC single point with band energies (60 atoms, 6 k-points, bands at 1 k-point): 1.7 min on 32 vCPUs (AMD EPYC).", "Together these used 84 vCPU-minutes."]}}